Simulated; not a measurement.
{"material": "amorphous Ta₀.₇Al₀.₃O₁.₈₉N₀.₂₁ on 4H-SiC", "family": "amorphous insulators on GaN and silicon carbide", "design": {"channel": "4H-SiC", "host": "Ta", "guest": "Al", "share": 0.3, "nitrogen": 0.1}, "what": "one cell of amorphous Ta₀.₇Al₀.₃O₁.₈₉N₀.₂₁", "formula": "Al10Ta23N7O62", "method": "Quenched from the melt with the learned potential PET-MAD, which also gave the vibrations, and relaxed with its cell in r²SCAN (our DFT code). The gap with vibrations is from one snapshot, so its difference from the gap at rest is noisy. A gap is at Γ. It passes over one filled level for every 20 anions, and up to as many empty ones that are spread over fewer than ten atoms. The optical permittivity is from r²SCAN in VASP.", "check_against_measurements": {"summary": "Barriers for holes were compared with 18 photoemission values from three groups, mostly of simple oxides on GaN. A change of insulator within one group's values was 0.63 eV off, against 1.03 eV for predicting no change, but among the metal oxides alone it was hardly better than predicting no change. Barriers for electrons failed the same check (1.6 eV off, no better than no change), and oxynitrides, the interface's own dipole and the other properties are unchecked.", "properties": {"barrier for holes": {"bar": "missed, with an error in a change of 0.63 eV, where 0.5 was allowed and predicting no change gives 1.03", "least_change_taken_as_resolved": "0.65 eV"}}, "failed": {"barrier for electrons": "an error in a change of 1.63 eV, against a bar of 0.50 and 1.60 for predicting no change"}}, "known_limit": "Against 12 measured cases on GaN and SiC, ten of this method's conduction edges were within about 0.8 eV, as often high as low. MgO's was about 3 eV too low, and that of an oxide of Al and Ti 1.5 eV too high. So a change in the barrier for electrons between insulators was no better than predicting none.", "caveats": ["By our own rule, a cell is partly crystallised if its cations' strongest Bragg peak is over half a perfect crystal's. Glassy ones have 0.15 to 0.4 of it, and some lie between.", "The hybrid's gaps of these glasses can miss those of real films by about 2 eV either way. Silica's is 9.9 eV against a measured 8.9 (Afanas'ev and Stesmans, 2000), and MgO's barriers on GaN are 2.3 eV for holes and 0.1 for electrons, against a measured 1.2 and 2.8 (Supardan and colleagues, 2019)."], "quench_ps": 14.4, "partly_crystallised": false, "density_g_cm3": 6.173, "optical_permittivity_zz": 3.7, "gap_ev": {"r2scan": 3.621, "hse06": 4.508, "dielectric_dependent_pbe0": 5.435, "dielectric_dependent_pbe0_with_vibrations": 5.229}, "cations": {"Al": {"anions_around": 4.2, "median_bond_angstrom": 1.779}, "Ta": {"anions_around": 5.304, "median_bond_angstrom": 1.951}}, "largest_force_left_ev_angstrom": 0.053, "structure_from_learned_potential": {"lattice_angstrom": [[11.405, 0.0, 0.0], [0.0, 11.405, 0.0], [0.0, 0.0, 11.405]], "sites_fractional": [["O", 0.6689, 0.5146, 0.7858], ["Al", 0.2251, 0.4, 0.8885], ["Ta", 0.4717, 0.0393, 0.6055], ["Ta", 0.9499, 0.8786, 0.151], ["O", 0.1256, 0.6227, 0.789], ["O", 0.4325, 0.4178, 0.098], ["O", 0.08, 0.3774, 0.8401], ["Ta", 0.7231, 0.8845, 0.9263], ["Al", 0.6376, 0.8325, 0.4428], ["Ta", 0.6944, 0.4605, 0.9404], ["O", 0.7966, 0.7048, 0.701], ["O", 0.7851, 0.3211, 0.6954], ["Ta", 0.9862, 0.0317, 0.8144], ["Ta", 0.0952, 0.386, 0.1937], ["O", 0.2231, 0.0903, 0.0224], ["O", 0.5581, 0.5295, 0.2916], ["O", 0.6044, 0.0652, 0.6744], ["O", 0.4606, 0.6493, 0.7323], ["Ta", 0.161, 0.9711, 0.3828], ["O", 0.6743, 0.5796, 0.0583], ["Ta", 0.5085, 0.004, 0.0789], ["Al", 0.0236, 0.1427, 0.532], ["O", 0.28, 0.4363, 0.7265], ["O", 0.4485, 0.1397, 0.4632], ["N", 0.6074, 0.793, 0.8326], ["O", 0.5898, 0.343, 0.9478], ["O", 0.9564, 0.7056, 0.8827], ["O", 0.6487, 0.0204, 0.9695], ["O", 0.1719, 0.11, 0.4845], ["Ta", 0.4328, 0.8349, 0.8115], ["N", 0.3339, 0.2778, 0.8809], ["O", 0.0623, 0.8496, 0.0374], ["Ta", 0.5871, 0.6881, 0.1636], ["N", 0.9569, 0.0404, 0.6464], ["O", 0.4248, 0.3111, 0.3245], ["O", 0.4094, 0.9809, 0.8898], ["O", 0.6724, 0.3636, 0.4635], ["Ta", 0.1222, 0.7572, 0.9114], ["O", 0.7796, 0.8693, 0.4832], ["O", 0.8647, 0.0016, 0.2364], ["N", 0.0174, 0.7587, 0.6038], ["O", 0.2999, 0.3028, 0.5431], ["Ta", 0.2961, 0.6034, 0.7429], ["O", 0.9814, 0.4125, 0.3198], ["O", 0.2818, 0.076, 0.2945], ["O", 0.6981, 0.1345, 0.3867], ["Al", 0.5571, 0.0781, 0.3698], ["O", 0.8336, 0.3797, 0.9533], ["O", 0.5637, 0.0389, 0.2243], ["Al", 0.2453, 0.0164, 0.1524], ["O", 0.0307, 0.273, 0.6145], ["N", 0.0048, 0.9515, 0.4271], ["Ta", 0.9589, 0.3377, 0.7395], ["O", 0.9336, 0.4988, 0.6872], ["O", 0.1887, 0.3013, 0.3035], ["O", 0.1413, 0.1157, 0.8053], ["O", 0.5113, 0.3362, 0.6737], ["O", 0.1149, 0.9547, 0.2172], ["O", 0.4345, 0.6591, 0.1238], ["Ta", 0.8287, 0.1467, 0.2971], ["O", 0.7968, 0.5704, 0.3533], ["O", 0.0869, 0.898, 0.8236], ["O", 0.9424, 0.7491, 0.2428], ["O", 0.8206, 0.8355, 0.0527], ["O", 0.839, 0.9331, 0.8235], ["Ta", 0.288, 0.1159, 0.8753], ["Ta", 0.6557, 0.3876, 0.624], ["Ta", 0.923, 0.8964, 0.5546], ["Ta", 0.6304, 0.6767, 0.6964], ["O", 0.7885, 0.2194, 0.1499], ["O", 0.2897, 0.5133, 0.2424], ["Al", 0.6663, 0.5096, 0.4037], ["O", 0.3651, 0.1368, 0.6999], ["O", 0.5442, 0.9525, 0.4568], ["Al", 0.3589, 0.302, 0.689], ["O", 0.5898, 0.8279, 0.0748], ["Al", 0.1469, 0.7143, 0.5085], ["O", 0.071, 0.624, 0.4115], ["O", 0.2547, 0.6475, 0.5931], ["Al", 0.4479, 0.3025, 0.9982], ["O", 0.1915, 0.6748, 0.0454], ["O", 0.3681, 0.9304, 0.1197], ["Ta", 0.2988, 0.559, 0.0809], ["N", 0.2916, 0.7581, 0.8481], ["O", 0.3239, 0.5272, 0.9132], ["O", 0.9376, 0.0559, 0.998], ["O", 0.0302, 0.5442, 0.1599], ["O", 0.6197, 0.7594, 0.3075], ["O", 0.9433, 0.1835, 0.4036], ["Ta", 0.899, 0.217, 0.0201], ["O", 0.6455, 0.5493, 0.5642], ["O", 0.1954, 0.4185, 0.0491], ["O", 0.5911, 0.7606, 0.5687], ["Ta", 0.3034, 0.2305, 0.4005], ["Ta", 0.9569, 0.5788, 0.3066], ["Al", 0.4328, 0.4429, 0.2518], ["N", 0.0235, 0.2647, 0.1065], ["O", 0.9213, 0.2004, 0.8403], ["O", 0.4578, 0.1562, 0.0458], ["O", 0.2217, 0.8336, 0.4413], ["O", 0.4073, 0.8931, 0.6616], ["Ta", 0.9554, 0.6561, 0.7247]]}, "structure_after_r2scan": {"lattice_angstrom": [[11.262, 0.01, -0.153], [0.01, 11.73, -0.11], [-0.153, -0.11, 11.246]], "sites_fractional": [["O", 0.6685, 0.5154, 0.7852], ["Al", 0.2302, 0.4032, 0.8853], ["Ta", 0.474, 0.0305, 0.6101], ["Ta", 0.9471, 0.8738, 0.1549], ["O", 0.1258, 0.6254, 0.7875], ["O", 0.4288, 0.4086, 0.1033], ["O", 0.0845, 0.3881, 0.8315], ["Ta", 0.7337, 0.8903, 0.9073], ["Al", 0.6343, 0.8318, 0.4457], ["Ta", 0.6934, 0.4634, 0.9429], ["O", 0.7955, 0.7043, 0.6993], ["O", 0.7843, 0.3228, 0.7003], ["Ta", 0.996, 0.043, 0.8168], ["Ta", 0.1062, 0.3901, 0.2004], ["O", 0.2219, 0.0987, 0.0242], ["O", 0.5501, 0.5266, 0.2964], ["O", 0.6095, 0.0342, 0.6869], ["O", 0.4593, 0.6521, 0.7342], ["Ta", 0.1597, 0.97, 0.3866], ["O", 0.6669, 0.5815, 0.0594], ["Ta", 0.5045, 0.9964, 0.0736], ["Al", 0.0266, 0.1463, 0.5331], ["O", 0.2897, 0.4399, 0.7237], ["O", 0.4539, 0.1367, 0.4712], ["N", 0.6103, 0.793, 0.8303], ["O", 0.5904, 0.3471, 0.9483], ["O", 0.9572, 0.7158, 0.8761], ["O", 0.6493, 0.0099, 0.9693], ["O", 0.1726, 0.1037, 0.4906], ["Ta", 0.4321, 0.832, 0.808], ["N", 0.3369, 0.2824, 0.8763], ["O", 0.0633, 0.8475, 0.044], ["Ta", 0.5799, 0.6885, 0.1648], ["N", 0.9647, 0.0468, 0.6436], ["O", 0.4224, 0.3122, 0.3364], ["O", 0.4079, 0.9736, 0.8914], ["O", 0.6758, 0.3661, 0.463], ["Ta", 0.1224, 0.7643, 0.9104], ["O", 0.775, 0.8741, 0.4928], ["O", 0.8557, 0.9956, 0.232], ["N", 0.0198, 0.7642, 0.6082], ["O", 0.2943, 0.2904, 0.5535], ["Ta", 0.2941, 0.6019, 0.7398], ["O", 0.9985, 0.4216, 0.3294], ["O", 0.2832, 0.0741, 0.2996], ["O", 0.6983, 0.1301, 0.391], ["Al", 0.5561, 0.074, 0.372], ["O", 0.8341, 0.3841, 0.9602], ["O", 0.5573, 0.0468, 0.2203], ["Al", 0.2385, 0.0229, 0.1537], ["O", 0.0298, 0.2795, 0.6052], ["N", 0.0027, 0.9394, 0.4272], ["Ta", 0.9606, 0.3443, 0.7318], ["O", 0.9317, 0.5013, 0.6795], ["O", 0.1866, 0.2891, 0.3075], ["O", 0.1537, 0.1173, 0.8013], ["O", 0.5146, 0.3342, 0.6717], ["O", 0.1077, 0.9631, 0.2178], ["O", 0.4227, 0.6526, 0.138], ["Ta", 0.8251, 0.139, 0.2942], ["O", 0.7965, 0.5626, 0.3481], ["O", 0.0926, 0.9087, 0.8342], ["O", 0.9335, 0.7442, 0.2378], ["O", 0.819, 0.8386, 0.043], ["O", 0.8475, 0.9388, 0.8039], ["Ta", 0.3003, 0.1193, 0.8817], ["Ta", 0.6561, 0.392, 0.6251], ["Ta", 0.9234, 0.9009, 0.5616], ["Ta", 0.629, 0.6738, 0.693], ["O", 0.7918, 0.2169, 0.1492], ["O", 0.2744, 0.4959, 0.2426], ["Al", 0.6656, 0.5067, 0.4025], ["O", 0.3803, 0.1339, 0.7088], ["O", 0.5395, 0.9492, 0.4529], ["Al", 0.3637, 0.2983, 0.6976], ["O", 0.5696, 0.8253, 0.0821], ["Al", 0.1475, 0.7249, 0.5082], ["O", 0.0713, 0.6379, 0.4061], ["O", 0.2529, 0.6477, 0.5892], ["Al", 0.4522, 0.2993, 0.9998], ["O", 0.1849, 0.6727, 0.0443], ["O", 0.3599, 0.9366, 0.1184], ["Ta", 0.2893, 0.5577, 0.0808], ["N", 0.2924, 0.7564, 0.8485], ["O", 0.3248, 0.53, 0.9162], ["O", 0.9378, 0.0655, 0.988], ["O", 0.0269, 0.5389, 0.1564], ["O", 0.6235, 0.7545, 0.3107], ["O", 0.9492, 0.1749, 0.3962], ["Ta", 0.9012, 0.2257, 0.0175], ["O", 0.6437, 0.5488, 0.5619], ["O", 0.1929, 0.4194, 0.0436], ["O", 0.5854, 0.7572, 0.5662], ["Ta", 0.3058, 0.2242, 0.4064], ["Ta", 0.9574, 0.5787, 0.3032], ["Al", 0.4269, 0.4367, 0.2571], ["N", 0.027, 0.2728, 0.1072], ["O", 0.935, 0.211, 0.8369], ["O", 0.4554, 0.1495, 0.0258], ["O", 0.2266, 0.8378, 0.4433], ["O", 0.3978, 0.8922, 0.6585], ["Ta", 0.9573, 0.6562, 0.7179]]}, "run_times": ["r²SCAN and HSE06 on the channel's crystal in our DFT code (8 atoms): 8 s on 16 vCPUs (Intel Xeon).", "melt, quench and vibrations of the glass with PET-MAD, 6 runs (102 atoms): 2,187 to 3,170 s each on 4 vCPUs (AMD EPYC).", "r²SCAN relaxation of the glass in our DFT code, 6 runs (102 atoms): 123 to 400 s each on 16 vCPUs (AMD EPYC, Intel Xeon).", "levels of the glass in our DFT code, once with HSE06 and twice with dielectric-dependent PBE0, 6 runs (102 atoms): 228 to 389 s each on 16 vCPUs (AMD EPYC, Intel Xeon).", "melt and quench of the insulator on the channel with PET-MAD, 10 runs (272 atoms): 1,093 to 1,656 s each on 16 vCPUs (AMD EPYC, Intel Xeon).", "r²SCAN relaxation of the stack in our DFT code, 10 runs (368 atoms): 179 to 360 s each on 16 vCPUs (AMD EPYC, Intel Xeon)."]}